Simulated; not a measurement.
{"formula": "CaRhSn3", "space_group": "I4mm", "property": "electric field gradients and quadrupole couplings", "method": {"name": "r²SCAN", "program": "dft", "known_error": "In our tests on 74 crystals, 83 quadrupole couplings of various elements lay typically 10% from the measured ones, and within 25% four times in five, though small ones can be far off."}, "notes": ["The gradients are for atoms at rest. Vzz is the tensor's principal value of largest size. A coupling is the size of eQVzz/h, for the isotope's tabulated quadrupole moment Q (Stone, IAEA, INDC(NDS)-0833, 2021). A site's number counts its element's sites in the structure's order.", "Spin–orbit coupling is left out, which can move the gradients at and beside Sn. In our tests it moved some heavy elements' by next to nothing, and Bi's in Bi₂Se₃ by over half."], "caution": "Some of these results are doubtful; see the notes after them.", "values": {"sites": {"Ca": {"Vzz_1e21_V_per_m2": 0.6, "asymmetry": 0.0, "Vzz_axis": "along c (towards a neighbouring Rh)", "isotope": "43Ca", "quadrupole_coupling_size_MHz": 0.588, "highest_NQR_line_MHz": 0.126}, "Rh": {"Vzz_1e21_V_per_m2": -0.39, "asymmetry": 0.0}, "Sn1": {"Vzz_1e21_V_per_m2": -14.3, "asymmetry": 0.0}, "Sn2": {"Vzz_1e21_V_per_m2": 22.5, "asymmetry": 0.39}}}, "structure": {"cell": {"a": 4.746, "c": 11.071}, "sites": [["Ca", "2a", 0, 0, 0], ["Rh", "2a", 0, 0, 0.3467], ["Sn", "2a", 0, 0, 0.574], ["Sn", "4b", 0, 0.5, 0.2495]], "relaxed_in": "r²SCAN", "starting_structure": "a calculated one from the Alexandria database"}, "ground_state": {"method": "r²SCAN", "program": "dft", "energy_above_hull_meV_per_atom": 76, "magnetic_order": "none"}, "notes_on_the_results": {"notes": ["At Rh, Sn1 and Sn2, a coarser mesh of k-points may change the gradient by up to a quarter, or by 0.04 × 10²¹ V/m² where it is small."]}, "run_times": {"this_property": ["r²SCAN single point with electric field gradients, 2 runs (5 atoms): 18 s (1,600 k-points) and 32 s (3,200 k-points) on 4 vCPUs (AMD EPYC)."]}}